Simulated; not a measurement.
{"formula": "Rb2K2ZnSb2", "space_group": "R-3m", "property": "relaxed structure and formation energy", "method": {"name": "r²SCAN+rVV10", "program": "dft"}, "notes": ["A learned potential took the relaxation's first steps, and DFT finished it. No distortion of lower symmetry was looked for, except any that an order of spins or orbitals brings, so the crystal may be unstable against one.", "The values with spin–orbit coupling rest on a further run, with no atom moved. All the others leave it out.", "The hull is built from a list of measured and predicted phases of these elements, in the same method. Most of those were relaxed by a learned potential and then loosely by DFT, which in a few left the potential's cell as it was.", "The formation energy is relative to bcc Rb, bcc K, hcp Zn and rhombohedral Sb.", "Our list of phases has no other structure of this formula, so none was compared.", "Without spin–orbit coupling, a narrow gap in r²SCAN+rVV10 of a compound of Sb, Te, Hg or Tl can be too wide as well as too narrow.", "With spin–orbit coupling a gap in r²SCAN+rVV10 is usually too narrow, so it needn't be nearer the real one than the gap without."], "values": {"formation_energy_eV_per_atom": -0.533, "energy_above_hull_meV_per_atom": 25, "cohesive_energy_eV_per_atom": 2.07, "band_gap_eV": 1.17, "gap_is_direct": false, "least_direct_gap_eV": 1.2, "density_g_per_cm3": 2.98, "volume_Å3_per_atom": 44.41, "magnetic_order": "none", "formation_energy_with_spin_orbit_eV_per_atom": -0.533, "band_gap_with_spin_orbit_eV": 1.04, "least_direct_gap_with_spin_orbit_eV": 1.04, "dimensions_of_bonding": 3, "is_polar": false, "nearest_neighbours_Å": {"Zn–Sb": 2.46, "K–Sb": 3.66, "Rb–Sb": 3.68}, "neighbours": {"Rb": "4 Sb (1 at 3.68 and 3 at 3.70 Å), 3 K at 4.23 Å and 3 Rb at 4.24 Å", "K": "3 Sb at 3.66 Å, 3 Zn at 3.73 Å, 3 Rb at 4.23 Å and 3 K at 4.38 Å", "Zn": "2 Sb at 2.46 Å (180° apart) and 6 K at 3.73 Å", "Sb": "1 Zn at 2.46 Å, 3 K at 3.66 Å and 4 Rb (1 at 3.68 and 3 at 3.70 Å)"}, "lowest_mixture_of_other_formulas": [{"formula": "Rb5K3Zn2Sb4", "space_group": "P1", "share_of_atoms": 0.5, "formation_energy_eV_per_atom": -0.556, "structure_is_from": "our own calculations"}, {"formula": "Rb3K5Zn2Sb4", "space_group": "C2", "share_of_atoms": 0.5, "formation_energy_eV_per_atom": -0.559, "structure_is_from": "our own calculations"}], "energy_above_that_mixture_meV_per_atom": 25}, "structure": {"cell": {"a": 6.029, "c": 29.628}, "sites": [["Rb", "6c", 0, 0, 0.2074], ["K", "6c", 0, 0, 0.3781], ["Zn", "3a", 0, 0, 0], ["Sb", "6c", 0, 0, 0.0832]], "relaxed_in": "r²SCAN+rVV10", "before_relaxation": {"source": "a calculated one from the Open Quantum Materials Database", "space_group": "R-3m", "cell": {"a": 6.125, "c": 29.935}, "sites": [["Rb", "6c", 0, 0, 0.2088], ["K", "6c", 0, 0, 0.3797], ["Zn", "3a", 0, 0, 0], ["Sb", "6c", 0, 0, 0.0836]]}}, "notes_on_the_results": {"notes": ["No moments survive from a start with parallel spins.", "The band gap is indirect, from the zone-boundary point k = (0.5, 0, 0.5) to Γ. The least direct gap lies at Γ. Here k is in the reciprocal axes of the conventional cell."], "on_the_method": {"known_error": "On compounds with a large volume per atom in our tests, it missed measured formation enthalpies by 0.06 eV per atom and volumes by 1.7% on average. Its competing phases and elements may have used any of our builds. Put on one zero, their energies agreed within 0.13 meV per atom in nine of ten, but about one magnetic run in fifty ended in another state."}}, "run_times": {"relaxation_and_ground_state": ["The learned potential PET-MAD, first guess at the structure, which DFT may not use (7 atoms): 11 s on 4 vCPUs (AMD EPYC).", "r²SCAN+rVV10 single point, 2 runs (7 atoms): 6 s (25 k-points) and 12 s (32 k-points, spin-polarised) on 4 vCPUs (Intel Xeon).", "r²SCAN+rVV10 relaxation (7 atoms, 32 k-points, 6 steps): 19 s on 4 vCPUs (Intel Xeon).", "r²SCAN+rVV10 relaxation (7 atoms, 108 k-points, 3 steps): 13 s on 16 vCPUs (Intel Xeon).", "r²SCAN+rVV10 single point with band energies, 3 runs (7 atoms, 32 k-points): from 11 s (bands at 11 k-points) to 14 s (bands at 40 k-points) on 4 vCPUs (Intel Xeon), summing to 38 s.", "r²SCAN+rVV10+SOC single point with band energies, 2 runs (7 atoms, 25 k-points): 9 s (bands at 9 k-points) and 13 s (with a search for the band edges over many further k-points) on 16 vCPUs (Intel Xeon).", "Together these used 15 vCPU-minutes."]}}